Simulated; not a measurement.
{"series": "On fluorinated wurtzite ZnO(10-10), with 11.9 F per nm², one Zn atom takes 2 of an anionic ligand in exchange for the surface's halide", "what_changes": "the ligand", "about": "These values are gathered from the members' own records, and the series may have further members that aren't given here. A pair of members is compared in the methods that have both. The methods disagree on it if two put it in opposite orders, each by more than any stated margin, and it's otherwise too close to tell if one is within that margin. Signs are counted likewise. A percentage is null where the mean size is within the margin. Agreement between methods doesn't show that they're right.", "quantities": [{"quantity": "the energy to take up the last ligand from its acid, in eV", "methods_and_checks": ["A model of a step in thermal atomic layer etching. Materials and reagents are varied systematically, so this pair needn't be a known or workable etch. Each value is the energy of its equation's right side less the left, so a large positive one is a very unfavourable step. What isn't in square brackets is a gas. Each gas is the one written molecule, though some would condense or form dimers, as those of Al and Ga do strongly. Plane-wave PAW DFT, with no zero-point terms. Learned potentials proposed the structures, r²SCAN+rVV10 converged them, and any other method is a single point on those. RPBE has no dispersion term, so can put a state that dispersion binds, as it does a large adsorbed molecule, far too high. This sort missed our check against the temperatures at which chlorosilanes and TiCl₄ begin to etch fluoride powders, which tests only an order. Over 17 cases, the energy of an atom's whole removal from one flat face in r²SCAN+rVV10 put 28 of 38 like pairs (74%) in the measured order, where the mark was 75% and chance gives 50%. Those cases rest on seven slabs, and no other ligand or sort of surface was tested. With two or more ligands on the atom, one search alone can miss a far lower form. "], "members": [{"member": "Br", "note": "[Zn with 1 Br] + HBr → [Zn with 2 Br] + HF. With 2 Br, 1 of the surface's own O has changed site. That state's energy includes this, on which the methods can differ much. With 2 Br, the Zn atom has moved 4.2 Å from its site, and is already partly removed. The whole face can rebuild to a lower form.", "r²SCAN+rVV10": -0.62, "ωB97M-V": -0.63}, {"member": "CF₃COO", "note": "[Zn with 1 CF₃COO] + CF₃COOH → [Zn with 2 CF₃COO] + HF. With 1 CF₃COO, 1 of the surface's own O has changed site. That state's energy includes this, on which the methods can differ much. With 1 CF₃COO, the Zn atom has moved 4.9 Å from its site, and is already partly removed. With 2 CF₃COO, 1 of the surface's own O has changed site. That state's energy includes this, on which the methods can differ much. With 2 CF₃COO, the Zn atom has moved 4.3 Å from its site, and is already partly removed. The whole face can rebuild to a lower form.", "r²SCAN+rVV10": -0.65, "HSE06-D3(BJ)": -0.56, "RPBE": 0.05, "ωB97M-V": -0.7}, {"member": "CH₃", "note": "[Zn with 1 CH₃] + CH₄ → [Zn with 2 CH₃] + HF. With 1 CH₃, 1 of the surface's own O has changed site. That state's energy includes this, on which the methods can differ much. With 1 CH₃, the Zn atom has moved 4.5 Å from its site, and is already partly removed. With 2 CH₃, 1 of the surface's own O has changed site. That state's energy includes this, on which the methods can differ much. With 2 CH₃, the Zn atom has moved 4.3 Å from its site, and is already partly removed. By a learned potential, the surface with 2 CH₃ on its Zn atom and 2 F fewer is metastable by about 0.6 eV. The whole face can rebuild to a lower form.", "r²SCAN+rVV10": 1.78, "HSE06-D3(BJ)": 1.58, "rev-vdW-DF2": 1.71, "RPBE": 1.74}, {"member": "CH₃COO", "note": "[Zn with 1 CH₃COO] + CH₃COOH → [Zn with 2 CH₃COO] + HF. With 1 CH₃COO, 1 of the surface's own O has changed site. That state's energy includes this, on which the methods can differ much. With 1 CH₃COO, the Zn atom has moved 4.7 Å from its site, and is already partly removed. With 2 CH₃COO, 1 of the surface's own O has changed site. That state's energy includes this, on which the methods can differ much. With 2 CH₃COO, the Zn atom has moved 4.7 Å from its site, and is already partly removed. The whole face can rebuild to a lower form.", "r²SCAN+rVV10": -0.57, "HSE06-D3(BJ)": -0.56, "rev-vdW-DF2": -0.46, "RPBE": 0.16}, {"member": "Cl", "note": "[Zn with 1 Cl] + HCl → [Zn with 2 Cl] + HF. The whole face can rebuild to a lower form.", "r²SCAN+rVV10": -0.43, "HSE06-D3(BJ)": -0.55, "rev-vdW-DF2": -0.43, "RPBE": -0.3, "ωB97M-V": -0.44}, {"member": "C₂H₅", "note": "[Zn with 1 C₂H₅] + C₂H₆ → [Zn with 2 C₂H₅] + HF. With 1 C₂H₅, 1 of the surface's own O has changed site. That state's energy includes this, on which the methods can differ much. With 1 C₂H₅, the Zn atom has moved 4.5 Å from its site, and is already partly removed. With 2 C₂H₅, 1 of the surface's own O has changed site. That state's energy includes this, on which the methods can differ much. With 2 C₂H₅, the Zn atom has moved 4.3 Å from its site, and is already partly removed. By a learned potential, the surface with 2 C₂H₅ on its Zn atom and 2 F fewer is metastable by about 0.5 eV. The whole face can rebuild to a lower form.", "r²SCAN+rVV10": 1.73, "HSE06-D3(BJ)": 1.52, "rev-vdW-DF2": 1.66, "RPBE": 1.9}, {"member": "H", "note": "[Zn with 1 H] + H₂ → [Zn with 2 H] + HF. With 1 H, 1 of the surface's own O has changed site. That state's energy includes this, on which the methods can differ much. With 1 H, the Zn atom has moved 4.3 Å from its site, and is already partly removed. With 2 H, 1 of the surface's own O has changed site. That state's energy includes this, on which the methods can differ much. With 2 H, the Zn atom has moved 4.4 Å from its site, and is already partly removed. By a learned potential, the surface with 1 H on its Zn atom and 1 F fewer is metastable by about 0.7 eV. The whole face can rebuild to a lower form.", "r²SCAN+rVV10": 0.95, "HSE06-D3(BJ)": 0.75, "rev-vdW-DF2": 0.82, "RPBE": 0.65, "ωB97M-V": 0.86}, {"member": "HCOO", "note": "[Zn with 1 HCOO] + HCOOH → [Zn with 2 HCOO] + HF. With 1 HCOO, 1 of the surface's own O has changed site. That state's energy includes this, on which the methods can differ much. With 1 HCOO, the Zn atom has moved 4.7 Å from its site, and is already partly removed. With 2 HCOO, 1 of the surface's own O has changed site. That state's energy includes this, on which the methods can differ much. With 2 HCOO, the Zn atom has moved 4.3 Å from its site, and is already partly removed. The whole face can rebuild to a lower form.", "r²SCAN+rVV10": -0.56, "HSE06-D3(BJ)": -0.45, "RPBE": 0.19, "ωB97M-V": -0.55}, {"member": "I", "note": "[Zn with 1 I] + HI → [Zn with 2 I] + HF. With 2 I, 1 of the surface's own O has changed site. That state's energy includes this, on which the methods can differ much. With 2 I, the Zn atom has moved 4.2 Å from its site, and is already partly removed. The whole face can rebuild to a lower form.", "r²SCAN+rVV10": -0.83, "HSE06-D3(BJ)": -0.81, "rev-vdW-DF2": -0.56, "RPBE": -0.07, "ωB97M-V": -0.82}, {"member": "Me₂amd", "note": "[Zn with 1 Me₂amd] + H(Me₂amd) → [Zn with 2 Me₂amd] + HF. With 1 Me₂amd, 1 of the surface's own O has changed site. That state's energy includes this, on which the methods can differ much. With 1 Me₂amd, the Zn atom has moved 4.6 Å from its site, and is already partly removed. With 2 Me₂amd, 1 of the surface's own O has changed site. That state's energy includes this, on which the methods can differ much. With 2 Me₂amd, the Zn atom has moved 4.2 Å from its site, and is already partly removed. Me₂amd is N,N'-dimethylacetamidinate. The whole face can rebuild to a lower form. Its own record lists a doubt.", "r²SCAN+rVV10": -0.68, "HSE06-D3(BJ)": -0.6, "rev-vdW-DF2": -0.48, "RPBE": 0.87, "ωB97M-V": -0.71}, {"member": "NH₂", "note": "[Zn with 1 NH₂] + NH₃ → [Zn with 2 NH₂] + HF. With 2 NH₂, 1 of the surface's own O has changed site. That state's energy includes this, on which the methods can differ much. The whole face can rebuild to a lower form.", "r²SCAN+rVV10": 0.05, "HSE06-D3(BJ)": -0.14, "rev-vdW-DF2": -0.13, "RPBE": -0.14, "ωB97M-V": -0.06}, {"member": "NMe₂", "note": "[Zn with 1 NMe₂] + HNMe₂ → [Zn with 2 NMe₂] + HF. With 1 NMe₂, 1 of the surface's own O has changed site. That state's energy includes this, on which the methods can differ much. With 2 NMe₂, 1 of the surface's own O has changed site. That state's energy includes this, on which the methods can differ much. NMe₂ is dimethylamide. The whole face can rebuild to a lower form.", "r²SCAN+rVV10": 0.33, "HSE06-D3(BJ)": 0.04, "rev-vdW-DF2": 0.01, "RPBE": 0.13}, {"member": "OCH₃", "note": "[Zn with 1 OCH₃] + CH₃OH → [Zn with 2 OCH₃] + HF. The whole face can rebuild to a lower form.", "r²SCAN+rVV10": 0.06, "HSE06-D3(BJ)": 0.1, "rev-vdW-DF2": 0.1, "RPBE": 0.68, "ωB97M-V": 0.05}, {"member": "OH", "note": "[Zn with 1 OH] + H₂O → [Zn with 2 OH] + HF. The whole face can rebuild to a lower form.", "r²SCAN+rVV10": 0.1, "HSE06-D3(BJ)": 0.06, "rev-vdW-DF2": 0.07, "ωB97M-V": 0.08}, {"member": "OiPr", "note": "[Zn with 1 OiPr] + iPrOH → [Zn with 2 OiPr] + HF. OiPr is isopropoxide. The whole face can rebuild to a lower form.", "r²SCAN+rVV10": 0.0, "HSE06-D3(BJ)": -0.03, "rev-vdW-DF2": 0.01, "RPBE": 0.65, "ωB97M-V": -0.04}, {"member": "SCH₃", "note": "[Zn with 1 SCH₃] + CH₃SH → [Zn with 2 SCH₃] + HF. With 2 SCH₃, 1 of the surface's own O has changed site. That state's energy includes this, on which the methods can differ much. The whole face can rebuild to a lower form.", "r²SCAN+rVV10": -0.5, "HSE06-D3(BJ)": -0.74, "rev-vdW-DF2": -0.62, "RPBE": -0.48, "ωB97M-V": -0.53}, {"member": "acac", "note": "[Zn with 1 acac] + Hacac → [Zn with 2 acac] + HF. With 1 acac, 1 of the surface's own O has changed site. That state's energy includes this, on which the methods can differ much. With 2 acac, 1 of the surface's own F has gone to a new site, and that state's energy includes this, on which the methods can differ much. acac is acetylacetonate. The whole face can rebuild to a lower form. Its own record lists a doubt.", "r²SCAN+rVV10": -0.19, "HSE06-D3(BJ)": -0.1, "rev-vdW-DF2": 0.15, "RPBE": 1.6}, {"member": "acnac", "note": "[Zn with 1 acnac] + Hacnac → [Zn with 2 acnac] + HF. With 1 acnac, 1 of the surface's own O has changed site. That state's energy includes this, on which the methods can differ much. With 1 acnac, the Zn atom has moved 4.7 Å from its site, and is already partly removed. With 2 acnac, 1 of the surface's own O has changed site. That state's energy includes this, on which the methods can differ much. With 2 acnac, the Zn atom has moved 4.6 Å from its site, and is already partly removed. acnac is 4-iminopent-2-en-2-olate. The whole face can rebuild to a lower form.", "r²SCAN+rVV10": -0.56, "HSE06-D3(BJ)": -0.61, "rev-vdW-DF2": -0.46, "ωB97M-V": -0.67}, {"member": "dmae", "note": "[Zn with 1 dmae] + Hdmae → [Zn with 2 dmae] + HF. With 1 dmae, 1 of the surface's own O has changed site. That state's energy includes this, on which the methods can differ much. With 1 dmae, the Zn atom has moved 4.4 Å from its site, and is already partly removed. With 2 dmae, 1 of the surface's own O has changed site. That state's energy includes this, on which the methods can differ much. With 2 dmae, the Zn atom has moved 4.5 Å from its site, and is already partly removed. dmae is 2-dimethylaminoethoxide. The whole face can rebuild to a lower form. Its own record lists a doubt.", "r²SCAN+rVV10": -0.34, "rev-vdW-DF2": -0.1, "ωB97M-V": -0.34}, {"member": "hfac", "note": "[Zn with 1 hfac] + Hhfac → [Zn with 2 hfac] + HF. With 1 hfac, 1 of the surface's own O has changed site. That state's energy includes this, on which the methods can differ much. With 2 hfac, 1 of the surface's own O has changed site. That state's energy includes this, on which the methods can differ much. hfac is hexafluoroacetylacetonate. The whole face can rebuild to a lower form. Its own record lists a doubt.", "r²SCAN+rVV10": -0.36, "HSE06-D3(BJ)": -0.18, "rev-vdW-DF2": -0.08, "RPBE": 1.37, "ωB97M-V": -0.36}, {"member": "tfac", "note": "[Zn with 1 tfac] + Htfac → [Zn with 2 tfac] + HF. With 1 tfac, 1 of the surface's own O has changed site. That state's energy includes this, on which the methods can differ much. With 2 tfac, 1 of the surface's own F has gone to a new site, and that state's energy includes this, on which the methods can differ much. tfac is trifluoroacetylacetonate. The whole face can rebuild to a lower form. Its own record lists a doubt.", "HSE06-D3(BJ)": 0.06, "ωB97M-V": -0.2}]}, {"quantity": "the energy for the atom to leave with its ligands, in eV", "methods_and_checks": ["A model of a step in thermal atomic layer etching. Materials and reagents are varied systematically, so this pair needn't be a known or workable etch. Each value is the energy of its equation's right side less the left, so a large positive one is a very unfavourable step. What isn't in square brackets is a gas. Each gas is the one written molecule, though some would condense or form dimers, as those of Al and Ga do strongly. Plane-wave PAW DFT, with no zero-point terms. Learned potentials proposed the structures, r²SCAN+rVV10 converged them, and any other method is a single point on those. RPBE has no dispersion term, so can put a state that dispersion binds, as it does a large adsorbed molecule, far too high. This sort missed our check against the temperatures at which chlorosilanes and TiCl₄ begin to etch fluoride powders, which tests only an order. Over 17 cases, the energy of an atom's whole removal from one flat face in r²SCAN+rVV10 put 28 of 38 like pairs (74%) in the measured order, where the mark was 75% and chance gives 50%. Those cases rest on seven slabs, and no other ligand or sort of surface was tested. With two or more ligands on the atom, one search alone can miss a far lower form. "], "members": [{"member": "Br", "note": "[Zn with 2 Br] → [vacancy] + ZnBr₂. With 2 Br, 1 of the surface's own O has changed site. That state's energy includes this, on which the methods can differ much. With 2 Br, the Zn atom has moved 4.2 Å from its site, and is already partly removed. Around the vacancy, 1 of the surface's own O has changed site. That state's energy includes this, on which the methods can differ much. The whole face can rebuild to a lower form.", "r²SCAN+rVV10": 2.5, "HSE06-D3(BJ)": 2.24, "rev-vdW-DF2": 1.76, "ωB97M-V": 2.36}, {"member": "CF₃COO", "note": "[Zn with 2 CF₃COO] → [vacancy] + Zn(CF₃COO)₂. With 2 CF₃COO, 1 of the surface's own O has changed site. That state's energy includes this, on which the methods can differ much. With 2 CF₃COO, the Zn atom has moved 4.3 Å from its site, and is already partly removed. Around the vacancy, 1 of the surface's own O has changed site. That state's energy includes this, on which the methods can differ much. The whole face can rebuild to a lower form.", "r²SCAN+rVV10": 3.63, "HSE06-D3(BJ)": 3.18, "rev-vdW-DF2": 2.75, "RPBE": 0.66, "ωB97M-V": 3.54}, {"member": "CH₃", "note": "[Zn with 2 CH₃] → [vacancy] + Zn(CH₃)₂. With 2 CH₃, 1 of the surface's own O has changed site. That state's energy includes this, on which the methods can differ much. With 2 CH₃, the Zn atom has moved 4.3 Å from its site, and is already partly removed. Around the vacancy, 1 of the surface's own O has changed site. That state's energy includes this, on which the methods can differ much. By a learned potential, the surface with 2 CH₃ on its Zn atom and 2 F fewer is metastable by about 0.6 eV. The whole face can rebuild to a lower form.", "r²SCAN+rVV10": 1.5, "HSE06-D3(BJ)": 1.39, "rev-vdW-DF2": 1.06, "RPBE": 0.25, "ωB97M-V": 1.36}, {"member": "CH₃COO", "note": "[Zn with 2 CH₃COO] → [vacancy] + Zn(CH₃COO)₂. With 2 CH₃COO, 1 of the surface's own O has changed site. That state's energy includes this, on which the methods can differ much. With 2 CH₃COO, the Zn atom has moved 4.7 Å from its site, and is already partly removed. Around the vacancy, 1 of the surface's own O has changed site. That state's energy includes this, on which the methods can differ much. The whole face can rebuild to a lower form.", "r²SCAN+rVV10": 3.58, "HSE06-D3(BJ)": 3.33, "rev-vdW-DF2": 2.9, "RPBE": 1.09, "ωB97M-V": 3.54}, {"member": "Cl", "note": "[Zn with 2 Cl] → [vacancy] + ZnCl₂. Around the vacancy, 1 of the surface's own O has changed site. That state's energy includes this, on which the methods can differ much. The whole face can rebuild to a lower form.", "r²SCAN+rVV10": 2.46, "HSE06-D3(BJ)": 2.39, "rev-vdW-DF2": 1.98, "RPBE": 0.86, "ωB97M-V": 2.34}, {"member": "C₂H₅", "note": "[Zn with 2 C₂H₅] → [vacancy] + Zn(C₂H₅)₂. With 2 C₂H₅, 1 of the surface's own O has changed site. That state's energy includes this, on which the methods can differ much. With 2 C₂H₅, the Zn atom has moved 4.3 Å from its site, and is already partly removed. Around the vacancy, 1 of the surface's own O has changed site. That state's energy includes this, on which the methods can differ much. By a learned potential, the surface with 2 C₂H₅ on its Zn atom and 2 F fewer is metastable by about 0.5 eV. The whole face can rebuild to a lower form.", "r²SCAN+rVV10": 1.74, "HSE06-D3(BJ)": 1.64, "rev-vdW-DF2": 1.29, "RPBE": 0.25, "ωB97M-V": 1.6}, {"member": "H", "note": "[Zn with 2 H] → [vacancy] + ZnH₂. With 2 H, 1 of the surface's own O has changed site. That state's energy includes this, on which the methods can differ much. With 2 H, the Zn atom has moved 4.4 Å from its site, and is already partly removed. Around the vacancy, 1 of the surface's own O has changed site. That state's energy includes this, on which the methods can differ much. By a learned potential, the surface with 2 H on its Zn atom and 2 F fewer is metastable by about 0.3 eV. The whole face can rebuild to a lower form.", "r²SCAN+rVV10": 2.02, "HSE06-D3(BJ)": 1.94, "rev-vdW-DF2": 1.62, "RPBE": 1.13, "ωB97M-V": 1.84}, {"member": "HCOO", "note": "[Zn with 2 HCOO] → [vacancy] + Zn(HCOO)₂. With 2 HCOO, 1 of the surface's own O has changed site. That state's energy includes this, on which the methods can differ much. With 2 HCOO, the Zn atom has moved 4.3 Å from its site, and is already partly removed. Around the vacancy, 1 of the surface's own O has changed site. That state's energy includes this, on which the methods can differ much. The whole face can rebuild to a lower form.", "r²SCAN+rVV10": 3.49, "HSE06-D3(BJ)": 3.14, "rev-vdW-DF2": 2.71, "RPBE": 1.04, "ωB97M-V": 3.41}, {"member": "I", "note": "[Zn with 2 I] → [vacancy] + ZnI₂. With 2 I, 1 of the surface's own O has changed site. That state's energy includes this, on which the methods can differ much. With 2 I, the Zn atom has moved 4.2 Å from its site, and is already partly removed. Around the vacancy, 1 of the surface's own O has changed site. That state's energy includes this, on which the methods can differ much. The whole face can rebuild to a lower form.", "r²SCAN+rVV10": 2.64, "HSE06-D3(BJ)": 2.47, "ωB97M-V": 2.49}, {"member": "Me₂amd", "note": "[Zn with 2 Me₂amd] → [vacancy] + Zn(Me₂amd)₂. With 2 Me₂amd, 1 of the surface's own O has changed site. That state's energy includes this, on which the methods can differ much. With 2 Me₂amd, the Zn atom has moved 4.2 Å from its site, and is already partly removed. Around the vacancy, 1 of the surface's own O has changed site. That state's energy includes this, on which the methods can differ much. The whole face can rebuild to a lower form. Its own record lists a doubt.", "r²SCAN+rVV10": 4.13, "HSE06-D3(BJ)": 3.73, "rev-vdW-DF2": 3.35, "RPBE": 0.49, "ωB97M-V": 4.11}, {"member": "NH₂", "note": "[Zn with 2 NH₂] → [vacancy] + Zn(NH₂)₂. With 2 NH₂, 1 of the surface's own O has changed site. That state's energy includes this, on which the methods can differ much. Around the vacancy, 1 of the surface's own O has changed site. That state's energy includes this, on which the methods can differ much. The whole face can rebuild to a lower form.", "r²SCAN+rVV10": 3.8, "HSE06-D3(BJ)": 3.81, "rev-vdW-DF2": 3.47, "RPBE": 2.61, "ωB97M-V": 3.81}, {"member": "NMe₂", "note": "[Zn with 2 NMe₂] → [vacancy] + Zn(NMe₂)₂. With 2 NMe₂, 1 of the surface's own O has changed site. That state's energy includes this, on which the methods can differ much. Around the vacancy, 1 of the surface's own O has changed site. That state's energy includes this, on which the methods can differ much. The whole face can rebuild to a lower form.", "r²SCAN+rVV10": 3.73, "HSE06-D3(BJ)": 3.68, "rev-vdW-DF2": 3.36, "RPBE": 1.81, "ωB97M-V": 3.79}, {"member": "OCH₃", "note": "[Zn with 2 OCH₃] → [vacancy] + Zn(OCH₃)₂. Around the vacancy, 1 of the surface's own O has changed site. That state's energy includes this, on which the methods can differ much. The whole face can rebuild to a lower form.", "r²SCAN+rVV10": 3.51, "HSE06-D3(BJ)": 3.32, "rev-vdW-DF2": 2.92, "RPBE": 1.37, "ωB97M-V": 3.51}, {"member": "OH", "note": "[Zn with 2 OH] → [vacancy] + Zn(OH)₂. Around the vacancy, 1 of the surface's own O has changed site. That state's energy includes this, on which the methods can differ much. The whole face can rebuild to a lower form.", "r²SCAN+rVV10": 3.27, "HSE06-D3(BJ)": 3.16, "rev-vdW-DF2": 2.74, "RPBE": 1.72, "ωB97M-V": 3.25}, {"member": "OiPr", "note": "[Zn with 2 OiPr] → [vacancy] + Zn(OiPr)₂. Around the vacancy, 1 of the surface's own O has changed site. That state's energy includes this, on which the methods can differ much. The whole face can rebuild to a lower form.", "r²SCAN+rVV10": 3.66, "HSE06-D3(BJ)": 3.54, "rev-vdW-DF2": 3.08, "RPBE": 1.27, "ωB97M-V": 3.71}, {"member": "SCH₃", "note": "[Zn with 2 SCH₃] → [vacancy] + Zn(SCH₃)₂. With 2 SCH₃, 1 of the surface's own O has changed site. That state's energy includes this, on which the methods can differ much. Around the vacancy, 1 of the surface's own O has changed site. That state's energy includes this, on which the methods can differ much. The whole face can rebuild to a lower form.", "r²SCAN+rVV10": 3.51, "HSE06-D3(BJ)": 3.59, "rev-vdW-DF2": 3.15, "RPBE": 1.89, "ωB97M-V": 3.44}, {"member": "acac", "note": "[Zn with 2 acac] → [vacancy] + Zn(acac)₂. With 2 acac, 1 of the surface's own F has gone to a new site, and that state's energy includes this, on which the methods can differ much. Around the vacancy, 1 of the surface's own O has changed site. That state's energy includes this, on which the methods can differ much. The whole face can rebuild to a lower form. Its own record lists a doubt.", "r²SCAN+rVV10": 3.07, "HSE06-D3(BJ)": 2.64, "rev-vdW-DF2": 2.15, "RPBE": -1.11, "ωB97M-V": 3.05}, {"member": "acnac", "note": "[Zn with 2 acnac] → [vacancy] + Zn(acnac)₂. With 2 acnac, 1 of the surface's own O has changed site. That state's energy includes this, on which the methods can differ much. With 2 acnac, the Zn atom has moved 4.6 Å from its site, and is already partly removed. Around the vacancy, 1 of the surface's own O has changed site. That state's energy includes this, on which the methods can differ much. The whole face can rebuild to a lower form.", "r²SCAN+rVV10": 3.4, "HSE06-D3(BJ)": 3.07, "rev-vdW-DF2": 2.63, "ωB97M-V": 3.44}, {"member": "dmae", "note": "[Zn with 2 dmae] → [vacancy] + Zn(dmae)₂. With 2 dmae, 1 of the surface's own O has changed site. That state's energy includes this, on which the methods can differ much. With 2 dmae, the Zn atom has moved 4.5 Å from its site, and is already partly removed. Around the vacancy, 1 of the surface's own O has changed site. That state's energy includes this, on which the methods can differ much. The whole face can rebuild to a lower form. Its own record lists a doubt.", "r²SCAN+rVV10": 3.95, "HSE06-D3(BJ)": 3.51, "rev-vdW-DF2": 3.03, "ωB97M-V": 3.94}, {"member": "hfac", "note": "[Zn with 2 hfac] → [vacancy] + Zn(hfac)₂. With 2 hfac, 1 of the surface's own O has changed site. That state's energy includes this, on which the methods can differ much. Around the vacancy, 1 of the surface's own O has changed site. That state's energy includes this, on which the methods can differ much. The whole face can rebuild to a lower form. Its own record lists a doubt.", "r²SCAN+rVV10": 2.5, "rev-vdW-DF2": 1.59, "RPBE": -1.46, "ωB97M-V": 2.45}, {"member": "tfac", "note": "[Zn with 2 tfac] → [vacancy] + Zn(tfac)₂. With 2 tfac, 1 of the surface's own F has gone to a new site, and that state's energy includes this, on which the methods can differ much. Around the vacancy, 1 of the surface's own O has changed site. That state's energy includes this, on which the methods can differ much. The whole face can rebuild to a lower form. Its own record lists a doubt.", "r²SCAN+rVV10": 2.75, "HSE06-D3(BJ)": 2.12, "rev-vdW-DF2": 1.73, "ωB97M-V": 2.68}]}, {"quantity": "the energy of the whole removal from this site, in eV", "methods_and_checks": ["A model of a step in thermal atomic layer etching. Materials and reagents are varied systematically, so this pair needn't be a known or workable etch. Each value is the energy of its equation's right side less the left, so a large positive one is a very unfavourable step. What isn't in square brackets is a gas. Each gas is the one written molecule, though some would condense or form dimers, as those of Al and Ga do strongly. Plane-wave PAW DFT, with no zero-point terms. Learned potentials proposed the structures, r²SCAN+rVV10 converged them, and any other method is a single point on those. RPBE has no dispersion term, so can put a state that dispersion binds, as it does a large adsorbed molecule, far too high. This sort missed our check against the temperatures at which chlorosilanes and TiCl₄ begin to etch fluoride powders, which tests only an order. Over 17 cases, the energy of an atom's whole removal from one flat face in r²SCAN+rVV10 put 28 of 38 like pairs (74%) in the measured order, where the mark was 75% and chance gives 50%. Those cases rest on seven slabs, and no other ligand or sort of surface was tested. With two or more ligands on the atom, one search alone can miss a far lower form. "], "members": [{"member": "Br", "note": "[surface] + 2 HBr → [vacancy] + ZnBr₂ + 2 HF. Around the vacancy, 1 of the surface's own O has changed site. That state's energy includes this, on which the methods can differ much. The whole face can rebuild to a lower form.", "r²SCAN+rVV10": 1.11, "HSE06-D3(BJ)": 0.76, "rev-vdW-DF2": 0.68, "RPBE": -0.15, "ωB97M-V": 0.97}, {"member": "CF₃COO", "note": "[surface] + 2 CF₃COOH → [vacancy] + Zn(CF₃COO)₂ + 2 HF. Around the vacancy, 1 of the surface's own O has changed site. That state's energy includes this, on which the methods can differ much. The whole face can rebuild to a lower form.", "r²SCAN+rVV10": 2.28, "HSE06-D3(BJ)": 2.11, "RPBE": 1.26, "ωB97M-V": 2.2}, {"member": "CH₃", "note": "[surface] + 2 CH₄ → [vacancy] + Zn(CH₃)₂ + 2 HF. Around the vacancy, 1 of the surface's own O has changed site. That state's energy includes this, on which the methods can differ much. The whole face can rebuild to a lower form.", "r²SCAN+rVV10": 4.56, "HSE06-D3(BJ)": 4.21, "rev-vdW-DF2": 3.9, "RPBE": 3.1, "ωB97M-V": 4.38}, {"member": "CH₃COO", "note": "[surface] + 2 CH₃COOH → [vacancy] + Zn(CH₃COO)₂ + 2 HF. Around the vacancy, 1 of the surface's own O has changed site. That state's energy includes this, on which the methods can differ much. The whole face can rebuild to a lower form.", "r²SCAN+rVV10": 2.2, "HSE06-D3(BJ)": 2.04, "rev-vdW-DF2": 1.83, "RPBE": 1.22, "ωB97M-V": 2.12}, {"member": "Cl", "note": "[surface] + 2 HCl → [vacancy] + ZnCl₂ + 2 HF. Around the vacancy, 1 of the surface's own O has changed site. That state's energy includes this, on which the methods can differ much. The whole face can rebuild to a lower form.", "r²SCAN+rVV10": 1.45, "HSE06-D3(BJ)": 1.14, "rev-vdW-DF2": 1.0, "RPBE": 0.19, "ωB97M-V": 1.32}, {"member": "C₂H₅", "note": "[surface] + 2 C₂H₆ → [vacancy] + Zn(C₂H₅)₂ + 2 HF. Around the vacancy, 1 of the surface's own O has changed site. That state's energy includes this, on which the methods can differ much. The whole face can rebuild to a lower form.", "r²SCAN+rVV10": 4.79, "HSE06-D3(BJ)": 4.46, "rev-vdW-DF2": 4.11, "RPBE": 3.36, "ωB97M-V": 4.64}, {"member": "H", "note": "[surface] + 2 H₂ → [vacancy] + ZnH₂ + 2 HF. Around the vacancy, 1 of the surface's own O has changed site. That state's energy includes this, on which the methods can differ much. The whole face can rebuild to a lower form.", "r²SCAN+rVV10": 3.81, "HSE06-D3(BJ)": 3.38, "rev-vdW-DF2": 3.2, "RPBE": 2.28, "ωB97M-V": 3.53}, {"member": "HCOO", "note": "[surface] + 2 HCOOH → [vacancy] + Zn(HCOO)₂ + 2 HF. Around the vacancy, 1 of the surface's own O has changed site. That state's energy includes this, on which the methods can differ much. The whole face can rebuild to a lower form.", "r²SCAN+rVV10": 2.24, "HSE06-D3(BJ)": 2.08, "rev-vdW-DF2": 1.87, "RPBE": 1.24, "ωB97M-V": 2.17}, {"member": "I", "note": "[surface] + 2 HI → [vacancy] + ZnI₂ + 2 HF. Around the vacancy, 1 of the surface's own O has changed site. That state's energy includes this, on which the methods can differ much. The whole face can rebuild to a lower form.", "r²SCAN+rVV10": 0.93, "rev-vdW-DF2": 0.51, "RPBE": -0.33, "ωB97M-V": 0.8}, {"member": "Me₂amd", "note": "[surface] + 2 H(Me₂amd) → [vacancy] + Zn(Me₂amd)₂ + 2 HF. Around the vacancy, 1 of the surface's own O has changed site. That state's energy includes this, on which the methods can differ much. The whole face can rebuild to a lower form. Its own record lists a doubt.", "r²SCAN+rVV10": 2.69, "HSE06-D3(BJ)": 2.45, "rev-vdW-DF2": 2.27, "RPBE": 1.74, "ωB97M-V": 2.65}, {"member": "NH₂", "note": "[surface] + 2 NH₃ → [vacancy] + Zn(NH₂)₂ + 2 HF. Around the vacancy, 1 of the surface's own O has changed site. That state's energy includes this, on which the methods can differ much. The whole face can rebuild to a lower form.", "r²SCAN+rVV10": 3.84, "HSE06-D3(BJ)": 3.59, "rev-vdW-DF2": 3.22, "RPBE": 2.5, "ωB97M-V": 3.73}, {"member": "NMe₂", "note": "[surface] + 2 HNMe₂ → [vacancy] + Zn(NMe₂)₂ + 2 HF. Around the vacancy, 1 of the surface's own O has changed site. That state's energy includes this, on which the methods can differ much. The whole face can rebuild to a lower form.", "r²SCAN+rVV10": 4.0, "HSE06-D3(BJ)": 3.78, "rev-vdW-DF2": 3.36, "RPBE": 2.77, "ωB97M-V": 3.94}, {"member": "OCH₃", "note": "[surface] + 2 CH₃OH → [vacancy] + Zn(OCH₃)₂ + 2 HF. Around the vacancy, 1 of the surface's own O has changed site. That state's energy includes this, on which the methods can differ much. The whole face can rebuild to a lower form.", "r²SCAN+rVV10": 3.54, "HSE06-D3(BJ)": 3.36, "rev-vdW-DF2": 2.93, "RPBE": 2.24, "ωB97M-V": 3.5}, {"member": "OH", "note": "[surface] + 2 H₂O → [vacancy] + Zn(OH)₂ + 2 HF. Around the vacancy, 1 of the surface's own O has changed site. That state's energy includes this, on which the methods can differ much. The whole face can rebuild to a lower form.", "r²SCAN+rVV10": 3.38, "HSE06-D3(BJ)": 3.2, "rev-vdW-DF2": 2.78, "RPBE": 2.03, "ωB97M-V": 3.31}, {"member": "OiPr", "note": "[surface] + 2 iPrOH → [vacancy] + Zn(OiPr)₂ + 2 HF. Around the vacancy, 1 of the surface's own O has changed site. That state's energy includes this, on which the methods can differ much. The whole face can rebuild to a lower form.", "r²SCAN+rVV10": 3.36, "HSE06-D3(BJ)": 3.21, "rev-vdW-DF2": 2.8, "RPBE": 2.24, "ωB97M-V": 3.35}, {"member": "SCH₃", "note": "[surface] + 2 CH₃SH → [vacancy] + Zn(SCH₃)₂ + 2 HF. Around the vacancy, 1 of the surface's own O has changed site. That state's energy includes this, on which the methods can differ much. The whole face can rebuild to a lower form.", "r²SCAN+rVV10": 2.35, "HSE06-D3(BJ)": 2.05, "rev-vdW-DF2": 1.83, "RPBE": 1.05, "ωB97M-V": 2.31}, {"member": "acac", "note": "[surface] + 2 Hacac → [vacancy] + Zn(acac)₂ + 2 HF. Around the vacancy, 1 of the surface's own O has changed site. That state's energy includes this, on which the methods can differ much. The whole face can rebuild to a lower form. Its own record lists a doubt.", "r²SCAN+rVV10": 1.66, "HSE06-D3(BJ)": 1.49, "rev-vdW-DF2": 1.42, "RPBE": 0.88, "ωB97M-V": 1.51}, {"member": "acnac", "note": "[surface] + 2 Hacnac → [vacancy] + Zn(acnac)₂ + 2 HF. Around the vacancy, 1 of the surface's own O has changed site. That state's energy includes this, on which the methods can differ much. The whole face can rebuild to a lower form.", "r²SCAN+rVV10": 1.79, "HSE06-D3(BJ)": 1.63, "rev-vdW-DF2": 1.52, "RPBE": 1.04, "ωB97M-V": 1.71}, {"member": "dmae", "note": "[surface] + 2 Hdmae → [vacancy] + Zn(dmae)₂ + 2 HF. Around the vacancy, 1 of the surface's own O has changed site. That state's energy includes this, on which the methods can differ much. The whole face can rebuild to a lower form. Its own record lists a doubt.", "r²SCAN+rVV10": 2.32, "HSE06-D3(BJ)": 2.26, "rev-vdW-DF2": 1.96, "RPBE": 1.74, "ωB97M-V": 2.32}, {"member": "hfac", "note": "[surface] + 2 Hhfac → [vacancy] + Zn(hfac)₂ + 2 HF. Around the vacancy, 1 of the surface's own O has changed site. That state's energy includes this, on which the methods can differ much. The whole face can rebuild to a lower form. Its own record lists a doubt.", "r²SCAN+rVV10": 1.43, "HSE06-D3(BJ)": 1.28, "rev-vdW-DF2": 1.21, "RPBE": 0.69, "ωB97M-V": 1.35}, {"member": "tfac", "note": "[surface] + 2 Htfac → [vacancy] + Zn(tfac)₂ + 2 HF. Around the vacancy, 1 of the surface's own O has changed site. That state's energy includes this, on which the methods can differ much. The whole face can rebuild to a lower form. Its own record lists a doubt.", "r²SCAN+rVV10": 1.59, "HSE06-D3(BJ)": 1.43, "rev-vdW-DF2": 1.37, "RPBE": 0.84, "ωB97M-V": 1.44}]}]}